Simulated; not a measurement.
{"formula": "RbLaCdO3", "space_group": "P2_1/m", "property": "spin–orbit splittings at the band edges", "method": {"name": "r²SCAN with spin–orbit coupling", "program": "dft", "known_error": "In our tests on 11 semiconductors with no atom heavier than tellurium, r²SCAN's split-off energies were typically 5% under the measured ones (in Carrier and Wei, arXiv:cond-mat/0403409), while its gaps are usually too narrow, and its spin splittings have had only one test against measurement (Sakano et al., arXiv:1205.3005)."}, "notes": ["The bands, and so the gap, were made self-consistent with spin–orbit coupling, with no atom moved.", "The crystal has an inversion, which with time reversal keeps every level twofold, so no band's spins are split.", "Coordinates of k are in the reciprocal axes of the conventional cell.", "The remaining notes are on the crystal's structure and ground state.", "The gap in r²SCAN is typically 20 to 30% too narrow, by our tests."], "values": {"r²SCAN_gap_without_the_coupling_eV": 2.67, "r²SCAN_gap_with_the_coupling_eV": 2.66, "valence_top_at": "near k = (0.35, 0.33, −0.13)", "conduction_bottom_at": "Γ", "valence_spin_splitting_meV": 0, "valence_spin_splitting_coefficient_α_eV_Å": 0, "conduction_spin_splitting_meV": 0, "conduction_spin_splitting_coefficient_α_eV_Å": 0}, "structure": {"cell": {"a": 6.808, "b": 3.798, "c": 9.468, "beta": 103.21}, "sites": [["Rb", "2e", 0.1327, 0.25, 0.1846], ["La", "2e", 0.3781, 0.25, 0.8373], ["Cd", "2e", 0.8104, 0.25, 0.4585], ["O", "2e", 0.0492, 0.25, 0.6451], ["O", "2e", 0.5439, 0.25, 0.299], ["O", "2e", 0.6903, 0.25, 0.0131]], "relaxed_in": "r²SCAN", "starting_structure": "a calculated one from the Alexandria database"}, "ground_state": {"method": "r²SCAN", "program": "dft", "energy_above_hull_meV_per_atom": 88, "magnetic_order": "none"}, "notes_on_the_results": {"notes": ["Without the coupling, neither edge is a threefold level that lies clear of the other bands, so no split-off energy is given."]}, "run_times": {"this_property": ["r²SCAN+SOC single point with band energies (12 atoms, 36 k-points, with a search for the band edges over many further k-points): 17 s on 16 vCPUs (Intel Xeon)."]}}